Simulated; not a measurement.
{"formula": "K4CrO5", "space_group": "I4", "property": "refractive index and optical absorption", "method": {"name": "r²SCAN by independent particles, moved to HSE06's gap, without excitons, local fields, phonons or spin–orbit coupling", "program": "dft", "known_error": "In our tests on 54 crystals with direct gaps over 1.2 eV, it missed the refractive index measured below the gap by 3% on average, while Abbe numbers were about a quarter too high, and absorption near the edge was often only half the measured."}, "notes": ["The chromate ion also absorbs light below this gap, by an excitation within the ion, so the gap is no edge of absorption. The onsets and the Abbe number are then too high, and the index too low.", "The onsets share the error of HSE06's gap. We have no test on chromates, and in our tests on 35 oxides of other early transition metals with wide gaps, HSE06 lay 1.0 eV above the measured edge of absorption on average.", "Coordinates of k are in the reciprocal axes of the conventional cell.", "The remaining notes are on the crystal's structure and ground state.", "The gap in r²SCAN is typically 20 to 30% too narrow, by our tests."], "values": {"refractive_index_at_long_wavelengths": 1.93, "electronic_permittivity": 3.71, "refractive_index_at_589_nm": 2.05, "refractive_index_at_589_nm_by_polarisation": {"across c": 2.15, "along c": 1.83}, "birefringence_at_long_wavelengths": 0.227, "birefringence_at_589_nm": 0.317, "abbe_number": null, "onset_of_direct_absorption_at_1_per_μm_eV": 3.09, "onset_above_band_gap_eV": 0.38, "onset_of_direct_absorption_at_10_per_μm_eV": 3.46, "direct_absorption_at_589_nm_per_μm": 0, "efficiency_of_an_ideal_solar_cell_0.5_μm_thick_by_direct_absorption_percent": 2.5}, "structure": {"cell": {"a": 7.848, "c": 5.413}, "sites": [["K", "8c", 0.1011, 0.2978, 0], ["Cr", "2a", 0, 0, 0.4404], ["O", "2a", 0, 0, 0.1335], ["O", "8c", 0.0685, 0.2121, 0.5148]], "relaxed_in": "r²SCAN", "starting_structure": "a calculated one from the Alexandria database"}, "ground_state": {"method": "r²SCAN", "program": "dft", "energy_above_hull_meV_per_atom": 92, "magnetic_order": "none"}, "notes_on_the_results": {"notes": ["Every transition is moved up by 1.21 eV, which makes the least direct gap 2.73 eV, as in HSE06. The band gap in HSE06 is 2.71 eV, and without phonons nothing is absorbed between the two.", "The transition across r²SCAN's least direct gap, at a point near k = (0.25, 0.67, 0), is forbidden or nearly so: its Kane energy 2|p|²/m is under 0.01 eV. No transition at that point up to 3.0 eV higher has a mean Kane energy of 1 eV.", "Direct absorption that is under 1 per μm, but can still matter in a thick piece, begins at the least direct gap of 2.73 eV.", "The polarisations' onsets lie close together: their spread, from where one reaches 1 per μm to where all do, is 0.01 eV.", "Up to 10 eV, the mean ε₂, smoothed by 0.1 eV, has 8 peaks, of which the lowest in energy and the most prominent are 7.7 at 3.6 eV, 4.6 at 4.1 eV, 6.4 at 5.7 eV and 4.6 at 8.3 eV.", "The mean index rises by 0.1205 from 656 to 486 nm, for an Abbe number of 8.7, which doesn't count, since the crystal absorbs at or near those wavelengths.", "Sunlight (AM1.5G) offers 3.9 mA/cm² above the band gap of 2.71 eV, of which a film 500 nm thick on a mirror, with no reflection at its front, absorbs 1.1. With only the radiative loss of a perfect absorber with that gap, a film's efficiency would be 2.5%."]}, "run_times": {"this_property": ["HSE06 single point with band energies (10 atoms, 5×5×5 k-mesh, bands at 5 k-points): 29 s on 16 vCPUs (Intel Xeon).", "r²SCAN single point with independent-particle optics (10 atoms, 96 k-points, 48-point k-mesh for the optics, 80 bands, k·p interpolation between the k-points): 25 s on 4 vCPUs (Intel Xeon).", "r²SCAN single point with independent-particle optics (10 atoms, 96 k-points, 1 k-point for the optics, 21 empty bands): 15 s on 4 vCPUs (Intel Xeon).", "Together these used 10 vCPU-minutes."]}}